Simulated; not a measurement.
{"formula": "Hg2CdZnS4", "space_group": "I-42m", "property": "point defect", "of": {"defect": "Hg vacancy"}, "method": {"name": "r²SCAN supercell at one k-point, searched from several starting structures in PBEsol, corrected for its size, and set against HSE06's band edges", "program": "VASP 6.6.1, with our DFT code for the band edges and the permittivity, and pydefect 0.10.1 for the correction"}, "notes": ["Charges from +4 to −2 were calculated, in a supercell of 48 atoms whose images lie 10.8 Å apart. There, at one mean-value k-point, away from Γ, VASP relaxed 25 defect structures with PBEsol, and then, with r²SCAN, the best at each charge that the defect held. A relaxation stops, often at its first step in the second functional, once it is predicted to gain under 4 meV more in the first or 8 meV in the second, and that gain is counted. One that runs out of steps may have up to 50 meV left. The size correction (after Kumagai and Oba) uses a static permittivity of 12.9 to 16.5 by axis.", "At a charge of 0 or above, the vacancy's holes can bond the anions around it in many ways. So further starting structures brought those anions together, or moved one towards the empty site. The most promising new structures, if any, were also relaxed in r²SCAN, and count where it finds them clearly lower. A still lower one isn't ruled out."], "caution": "Some of these results are doubtful; see the notes after them.", "values": {"host_band_gap_eV": 1.37, "stable_charges": null, "transition_levels": [{"charges": "+4/+2", "above_valence_band_eV": null, "below_conduction_band_eV": null}, {"charges": "+2/0", "above_valence_band_eV": null, "below_conduction_band_eV": null}, {"charges": "0/-2", "above_valence_band_eV": 0.68, "below_conduction_band_eV": 0.68}], "formation_energy_with_fermi_level_at_valence_band_top_eV": {"+4": null, "+2": null, "0": 1.91, "-2": 3.27}, "formation_energy_with_fermi_level_in_mid_gap_eV": 1.91, "growth_for_these_energies": {"favours_the_defect": "most", "chemical_potentials_from_elements_at_0_K_eV": {"Hg": -0.48}, "in_equilibrium_with": ["the phases into which the crystal would decompose, in its place", "elemental S", "solid HgS from the Materials Project"]}, "opposite_growth": {"chemical_potentials_from_elements_at_0_K_eV": {"Hg": 0.0}, "in_equilibrium_with": ["the phases into which the crystal would decompose, in its place", "elemental Hg"], "adds_to_formation_energy_eV": 0.48}}, "structure": {"cell": {"a": 5.783, "c": 11.514}, "sites": [["Hg", "4d", 0, 0.5, 0.25], ["Cd", "2a", 0, 0, 0], ["Zn", "2b", 0, 0, 0.5], ["S", "8i", 0.2349, 0.2349, 0.3835]], "relaxed_in": "r²SCAN", "starting_structure": "a calculated one from the Alexandria database"}, "ground_state": {"method": "r²SCAN", "program": "our DFT code", "energy_above_hull_meV_per_atom": 24, "magnetic_order": "none"}, "notes_on_the_results": {"notes": ["Aligned by the mean electrostatic potential, HSE06's valence-band top lies 0.37 eV below r²SCAN's, and its conduction-band bottom 0.24 eV above r²SCAN's, whose gap is 0.76 eV with the supercell's settings. These values leave out spin–orbit coupling, which hardly changes the ground state's gap. Unless it is said below, a deep level stays put while those edges move, so its depth changes by that edge's shift.", "The level (0/−2) takes more than one electron at once (negative U), and there the charge −1 lies 0.13 eV higher with its hole self-trapped (and its self-interaction taken out).", "At a charge of −2, its 4 nearest S (at first 2.56 Å away) move about 0.2 Å inwards. At a charge of 0, one S atom nearby moves 1.0 Å towards the site, and then has 1 S at 2.12 Å, 1 Zn at 2.42 Å and 1 Cd at 2.59 Å, while one other S atom moves 1.0 Å towards the site. At a charge of +2, one S atom nearby moves 2.9 Å, into the empty site, and then has 2 S at 2.07 to 2.11 Å. At a charge of +4, one S atom nearby moves 2.7 Å, into the empty site, and then has 3 S at 2.03 to 2.18 Å.", "These energies put the crystal 24 meV per atom above its competing phases of other formulas, which is within the functional's error, so it is taken as level with them, which narrows the chemical potentials' range or fixes them.", "The following capture's numbers are only for information, and aren't settled, since one of its two states is never stable. At a charge of −1 the defect can capture an electron from the conduction-band bottom, which frees 0.81 eV. The atoms then move, by 5.2 amu^½ Å in mass-weighted distance, and give 0.41 eV to phonons, so the emission peaks at 0.40 eV. Of that relaxation, 0.16 eV is the correction for the cell's size, mostly for the ions' polarisation beyond it. The motion and its forces are only those within the cell. By the forces that set off that motion, the phonons' mean energy is 17 meV, and so the Huang–Rhys factor is 23. That makes the band 0.20 eV wide at half its height in the cold, and 0.35 eV at 300 K. The two states' parabolas cross 0.10 eV up, which is the classical barrier to capture without light. Any error in HSE06's gap passes into these energies. This capture is at the level (−1/−2), 0.56 eV above the valence-band top and 0.81 eV below the conduction-band bottom. That isn't among the levels above, since the state at a charge of −1 misses being stable by 0.13 eV where it comes nearest. In that state the hole traps itself. 49% of its orbital is on one S, with 6% on another S nearby. The first S's bond to Zn, of 2.29 Å, lengthens by 0.06 Å, its bond to Hg, of 2.46 Å, lengthens by 0.10 Å, and its bond to Cd, of 2.51 Å, lengthens by 0.06 Å. The S moves 0.31 Å relative to those neighbours.", "These further numbers aren't settled. A state at a charge of +3 isn't counted, since this method can't put a further, loosely held hole on the same footing as the trapped first one. With the Fermi level at (+4/+2), the uncounted state at a charge of +3 lies 0.22 eV below the two that cross there. That leaves the list of stable charges and the level (+4/+2) unsettled.", "With the Fermi level at the valence-band top, Cd on Hg's site and a distant vacancy of Cd together seem to cost less, so there this vacancy may turn into such a pair. The charge +3 came out stable among r²SCAN's own states, so the level that skips it may be false.", "These numbers aren't settled, and are only for information. The charges that came out stable are +4, +2, 0 and −2.", "With the Fermi level at the valence-band top, the formation energy is 2.72 eV at a charge of −1. By these runs that charge is never stable.", "At a charge of +4 it has in effect become S on Hg's site beside a vacancy of S. No barrier to that change was calculated, so a plain vacancy may persist, with other levels. Only the nearest neighbours are listed, so longer bonds may be left out.", "Separate calculations, on this crystal or similar ones, suggest that, at a charge of +4 or +2, the vacancy may have a lower structure than this search found. So the values that this is estimated to change most aren't given, and others may be off by some tenths of an eV. The other values and notes are for the structures that were found, which may persist behind a barrier that wasn't calculated.", "The remaining notes are on the crystal's structure and ground state.", "Without spin–orbit coupling, a narrow gap in r²SCAN of a compound of Sb, Te, Hg or Tl can be too wide as well as too narrow."], "on_the_method": {"known_error": "This sort of defect wasn't checked systematically, but donors' levels deeper than 0.1 eV were 0.4 eV from measured ones on average, and anion vacancies' 0.6 eV; formation energies were 0.5 eV off for Schottky and Frenkel pairs, nearly all in halides, and a like calculation of neutral oxygen vacancies was 0.8 eV off."}}, "run_times": {"this_property": ["Our DFT code, HSE06 single point (8 atoms, 75 k-points): 32 s on 16 vCPUs (AMD EPYC).", "Our DFT code, r²SCAN single point with band energies (8 atoms, 5×5×5 k-mesh, bands at 4 k-points): 8 s on 4 vCPUs (AMD EPYC).", "Our DFT code, r²SCAN DFPT Γ-point phonons, permittivity and Born charges with their ground state (8 atoms, 200 k-points, further k-points of its own for the field's response): 52 s on 16 vCPUs (AMD EPYC).", "pydefect, finite-size charge corrections, 31 runs: 1 to 5 s each on 4 vCPUs, summing to 85 s.", "Its runs, timed or not, include those on the perfect crystal, and any on an element, but not those behind its hull of competing phases."]}}